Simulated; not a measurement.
{"formula": "K3Gd3P4S16", "space_group": "C2/c", "property": "effective masses", "method": {"name": "r²SCAN+rVV10 without spin–orbit coupling or phonons, as the bare bands' conductivity masses, averaged over each edge's carriers at 300 K", "program": "The DFT code and BoltzTraP2 26.3.1"}, "notes": ["A carrier's mass is the harmonic mean over directions.", "The distance to the next band is the least at one k-point, among the states within 0.1 eV of the edge.", "A density-of-states mass is that of one band with both spins which would hold as many carriers.", "Spin–orbit coupling on its heavy atoms can change the masses markedly.", "The moments are held in their order, which a real crystal may have lost at 300 K. Another order, even of nearly the same energy, can halve or double a heavy mass.", "Coordinates of k are in the reciprocal axes of the conventional cell.", "The remaining notes are on the crystal's structure and ground state.", "The gap in r²SCAN+rVV10 is typically 20 to 30% too narrow, by our tests.", "r²SCAN+rVV10 can choose the wrong magnetic order, or give one to a crystal that really has none."], "caution": "Some of these results are doubtful; see the notes after them.", "structure": {"cell": {"a": 15.991, "b": 11.561, "c": 14.473, "beta": 90.6}, "sites": [["K", "4a", 0, 0, 0], ["K", "8f", 0.2091, 0.1789, 0.338], ["Gd", "4e", 0, 0.7504, 0.25], ["Gd", "8f", 0.1301, 0.3823, 0.0124], ["P", "8f", 0.0817, 0.3164, 0.5228], ["P", "8f", 0.185, 0.1463, 0.8605], ["S", "8f", 0.0068, 0.2626, 0.4161], ["S", "8f", 0.0194, 0.4362, 0.6045], ["S", "8f", 0.0915, 0.0484, 0.8056], ["S", "8f", 0.1113, 0.1826, 0.6071], ["S", "8f", 0.1584, 0.3169, 0.8272], ["S", "8f", 0.1853, 0.3956, 0.4729], ["S", "8f", 0.1863, 0.1329, 0.0015], ["S", "8f", 0.2012, 0.3985, 0.189]], "relaxed_in": "r²SCAN+rVV10", "starting_structure": "a calculated one from the Materials Project"}, "values": {"electron_mass_mₑ": 13, "electron_masses_by_direction_mₑ": {"along [101]": 5.1, "at 7° from [10−1]": 42, "along b": 50}, "electron_density_of_states_mass_mₑ": 7.6, "effective_density_of_conduction_states_at_300_K_per_cm3": 5.3e+20, "conduction_bottom_at": "near k = (0.58, 0, 0.28)", "distance_to_the_next_conduction_band_of_its_spin_eV": 0.0, "distance_to_the_conduction_bottom_of_the_other_spin_eV": 0.07, "hole_mass_mₑ": 5.9, "hole_masses_by_direction_mₑ": {"along a": 3.2, "along b": 9.2, "along c": 12}, "hole_density_of_states_mass_mₑ": 5.0, "effective_density_of_valence_states_at_300_K_per_cm3": 2.8e+20, "valence_top_at": "near k = (0.29, 0.17, 0.21)", "distance_to_the_next_valence_band_of_its_spin_eV": 0.0, "distance_to_the_valence_top_of_the_other_spin_eV": 0.04}, "ground_state": {"method": "r²SCAN+rVV10", "program": "dft", "energy_above_hull_meV_per_atom": 0, "magnetic_order": "ferromagnetic", "kind_of_order_is_decided_in_this_method": false}, "notes_on_the_results": {"notes": ["The conduction band comes within 0.02 eV of its bottom at a point near k = (0, 0.33, 0) too.", "HSE06 puts the conduction bottom near k = (0.67, 0, 0.24), so the electrons' masses may differ from these.", "The remaining notes are on the crystal's structure and ground state.", "The magnetic order is undecided, since the lowest states are too close to rank with confidence."], "on_the_method": {"known_error": "We have no test on magnets or on bands as narrow as its electrons' and holes', whose masses depend strongly on the functional, and whose real carriers often hop as small polarons."}}, "run_times": {"this_property": ["r²SCAN+rVV10 single point with band energies, 8 runs (52 atoms, 32 k-points, spin-polarised): from 42 s (bands at 2 k-points) to 5.5 min (bands at 160 k-points) on 16 vCPUs (AMD EPYC), summing to 30 min.", "BoltzTraP2, band interpolation and Boltzmann transport (52 atoms, 65 bands, 179 irreducible k-points): 7 s on 4 vCPUs (Intel Xeon).", "Together these used 8.0 vCPU-hours."]}}